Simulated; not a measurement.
{"formula": "CsGdZnTe3", "space_group": "Cmcm", "property": "the gap in a hybrid made for molecules, with unscreened exchange at long range", "method": {"name": "a long-range corrected hybrid, starting from the crystal as relaxed in r²SCAN+rVV10", "program": "dft", "settings": {"hybrid": "LC-wPBE"}, "run_in": "LC-ωPBE", "as_run": ["The DFT code calculated the crystal as relaxed in r²SCAN+rVV10, with no atom moved and in its magnetic order, in LC-ωPBE, which has no exact exchange at short range and 100% at long range, on PBE."], "in_general": "CAM-B3LYP (Yanai et al., 2004) and LC-ωPBE (Vydrov and Scuseria, 2006) lack a crystal's screening. Spin–orbit coupling and zero-point motion are left out. Allowing for those, in our tests CAM-B3LYP's gaps were 1 to 3 eV too wide in semiconductors and main-group oxides, and LC-ωPBE's 4 to 5, reaching 5 and 7 with partly filled d shells. CAM-B3LYP was within about 1 eV in alkali halides and alkaline-earth fluorides. The DFT code gives the levels and the moments. Our own scripts find the band edges, taking levels between the k-mesh's points from a like hybrid of shorter range.", "caveats": ["Spin–orbit coupling, which is left out, may narrow this gap. In our tests on 257 tellurides, pooled over methods from PBE and r²SCAN to hybrids and G₀W₀, it took 0.2 eV off the gap in the median, and up to 0.6."]}, "notes": ["The DFT code calculated the crystal as relaxed in r²SCAN+rVV10, with no atom moved and in its magnetic order, in LC-ωPBE, which has no exact exchange at short range and 100% at long range, on PBE."], "values": {"band_gap_by_LC-ωPBE_in_eV": 6.42}, "structure": {"cell": {"a": 4.413, "b": 16.711, "c": 11.714}, "sites": [["Cs", "4c", 0, 0.2563, 0.25], ["Gd", "4a", 0, 0, 0], ["Zn", "4c", 0, 0.5403, 0.25], ["Te", "4c", 0, 0.9419, 0.25], ["Te", "8f", 0, 0.376, 0.5592]], "relaxed_in": "r²SCAN+rVV10", "starting_structure": "a measured one from the Crystallography Open Database"}, "notes_on_the_results": {"notes": ["Band gap (LC-ωPBE): 6.42 eV, indirect. The least direct gap is 6.50 eV. That is in the zone of the magnetic cell, which is twice as large as the crystal's primitive cell and folds its bands. Spin–orbit coupling, which is left out, may narrow this gap. In our tests on 257 tellurides, pooled over methods from PBE and r²SCAN to hybrids and G₀W₀, it took 0.2 eV off the gap in the median, and up to 0.6. r²SCAN+rVV10's own gap is 1.79 eV, and direct.", "Moments in LC-ωPBE: Gd 7.00 (7.02 before) μB, with a net moment of 0.00 μB per formula unit."]}, "run_times": {"this_calculation": ["LC-ωPBE single point (24 atoms, 8 k-points, spin-polarised): 12 min on 32 vCPUs (AMD EPYC).", "The DFT code, double-range-separated hybrid single point with band energies (24 atoms, 8 k-points, bands at 4 k-points, spin-polarised): 7.3 min on 32 vCPUs (AMD EPYC).", "Together these used 10 vCPU-hours."]}}